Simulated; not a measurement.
{"formula": "PbGa2PaBr8", "space_group": "P2/m", "property": "magnetic ground state among collinear orders", "method": {"name": "r²SCAN+rVV10", "program": "dft", "known_error": "On compounds of Ce, Yb and the actinides in our tests, it told rightly whether a magnet has a net moment or is an antiferromagnet in 29 of 41, and gave moments to 30 of 43 that have no magnetic order. Its competing phases and elements may have used any of our builds. Put on one zero, their energies agreed within 0.13 meV per atom in nine of ten, but about one magnetic run in fifty ended in another state."}, "notes": ["The moments are spins alone, and a site's is that within a sphere whose radius is about 0.4 of its atom's shortest bond.", "The values with spin–orbit coupling rest on a further run, with no atom moved and the spins started along c. All the others leave it out.", "Few compounds of Pa have been made, so a missing competing phase is likelier than usual.", "A partly filled 5f shell has several states in r²SCAN, and a calculation can end in one that is up to 0.1 eV per atom above the lowest, with another gap and another ranking of the magnetic orders.", "The moments on protactinium are the spins alone, without the orbital moment, which opposes the spin and is usually as large or larger. The real moments on protactinium, and their order, may be quite different, or they may vanish.", "r²SCAN puts the filled 5f levels of protactinium too high and the empty ones too low, so the real gap may be much wider than r²SCAN's, as it was by 1.5 to 2 eV in our tests of three dioxides.", "With spin–orbit coupling a gap in r²SCAN+rVV10 is usually too narrow, so it needn't be nearer the real one than the gap without."], "caution": "Some of these results are doubtful; see the notes after them.", "values": {"magnetic_order": "ferromagnetic", "kind_of_order_is_decided_in_this_method": false, "net_moment_μB_per_formula_unit": 1.0, "magnetisation_T": 0.027, "site_moments_μB": {"Pa": 0.97}, "with_spin_orbit": {"sizes_of_spin_moments_μB": {"Pa": 0.89}, "net_spin_moment_μB_per_formula_unit": 0.93}, "without_it_on_the_same_k_points": {"sizes_of_spin_moments_μB": {"Pa": 0.97}, "net_spin_moment_μB_per_formula_unit": 1.0}, "list_of_orders": [{"order": "spins opposed in all of the Pa–Pa pairs at 6.83 Å, none at 7.10 Å and all at 8.78 Å", "energy_meV_per_magnetic_atom": -0.1}, {"order": "spins opposed in all of the Pa–Pa pairs at 6.83 Å, none at 7.10 Å and none at 8.78 Å", "energy_meV_per_magnetic_atom": -0.1}, {"order": "spins opposed in none of the Pa–Pa pairs at 6.83 Å, all at 7.10 Å and all at 8.78 Å", "energy_meV_per_magnetic_atom": 0.0}, {"order": "spins opposed in all of the Pa–Pa pairs at 6.83 Å, all at 7.10 Å and all at 8.78 Å", "energy_meV_per_magnetic_atom": 0.0}, {"order": "parallel spins", "energy_meV_per_magnetic_atom": 0}]}, "structure": {"cell": {"a": 6.832, "b": 8.779, "c": 7.102, "beta": 92}, "sites": [["Pb", "1a", 0, 0, 0], ["Ga", "2l", 0.5, 0.236, 0.5], ["Pa", "1b", 0, 0.5, 0], ["Br", "2m", 0.2504, 0, 0.3521], ["Br", "2n", 0.2165, 0.5, 0.3339], ["Br", "4o", 0.2443, 0.2662, 0.8624]], "relaxed_in": "r²SCAN+rVV10", "starting_structure": "a calculated one from the Alexandria database"}, "ground_state": {"method": "r²SCAN+rVV10", "program": "dft", "energy_above_hull_meV_per_atom": 85}, "notes_on_the_results": {"notes": ["By their coarse meshes of k-points, the list's energies can be several meV off.", "The lowest orders that were compared lie within 1 meV per magnetic atom of each other, so in this method the crystal would order only below about 10 K, if at all, unless other pairs of spins couple more strongly.", "The magnetic order is undecided, since the lowest states are too close to rank with confidence. One of them has opposed spins and no net moment, and the values are for another.", "No state is clearly lower than this one, of those found from nine collinear starts. The list's distances and energies, per Pa, are from rougher runs with fewer k-points, on the structure relaxed from parallel spins. With the full k-points, and relaxed only where that promised a gain, the best other state lies 0.1 meV per Pa lower. That is so slight that parallel spins are shown by convention. The gap depends on the order: in r²SCAN+rVV10 and on the same k-points, another state, with opposed spins and no net moment, has a gap that is 0.07 eV wider. The list leaves out further states, from 0.0 up."]}}